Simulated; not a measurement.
{"formula": "CsCaSb", "space_group": "P4/nmm", "property": "spin–orbit splittings at the band edges", "method": {"name": "r²SCAN with spin–orbit coupling", "program": "dft", "known_error": "In our tests on 11 semiconductors with no atom heavier than tellurium, r²SCAN's split-off energies were typically 5% under the measured ones (in Carrier and Wei, arXiv:cond-mat/0403409), while its gaps are usually too narrow, and its spin splittings have had only one test against measurement (Sakano et al., arXiv:1205.3005)."}, "notes": ["The bands, and so the gap, were made self-consistent with spin–orbit coupling, with no atom moved.", "The crystal has an inversion, which with time reversal keeps every level twofold, so no band's spins are split.", "The remaining notes are on the crystal's structure and ground state.", "The gap in r²SCAN+rVV10 is typically 20 to 30% too narrow, by our tests."], "structure": {"origin_choice": 2, "cell": {"a": 5.408, "c": 8.736}, "sites": [["Cs", "2c", 0.25, 0.25, 0.3666], ["Ca", "2a", 0.75, 0.25, 0], ["Sb", "2c", 0.25, 0.25, 0.8128]], "relaxed_in": "r²SCAN+rVV10", "starting_structure": "a calculated one, made by putting other elements into a structure from the Materials Project or the Crystallography Open Database and relaxing it with the learned potential PET-OMat"}, "values": {"r²SCAN_gap_without_the_coupling_eV": 2.09, "r²SCAN_gap_with_the_coupling_eV": 2.0, "valence_top_at": "Z", "conduction_bottom_at": "Γ", "valence_spin_splitting_meV": 0, "valence_spin_splitting_coefficient_α_eV_Å": 0, "conduction_spin_splitting_meV": 0, "conduction_spin_splitting_coefficient_α_eV_Å": 0}, "ground_state": {"method": "r²SCAN+rVV10", "program": "dft", "energy_above_hull_meV_per_atom": 0, "magnetic_order": "none"}, "notes_on_the_results": {"notes": ["Without the coupling, neither edge is a threefold level that lies clear of the other bands, so no split-off energy is given."]}, "run_times": {"this_property": ["r²SCAN single point, 2 runs (6 atoms): 6 s (36 k-points) and 13 s (150 k-points) on 4 vCPUs (Intel Xeon).", "r²SCAN single point with band energies, 2 runs (6 atoms, 36 k-points): 7 s (bands at 17 k-points) and 17 s (bands at 44 k-points) on 4 vCPUs (Intel Xeon).", "r²SCAN+SOC single point with band energies (6 atoms, 36 k-points, with a search for the band edges over many further k-points): 5 s on 16 vCPUs (AMD EPYC).", "Together these used 4.2 vCPU-minutes."]}}